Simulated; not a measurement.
{"formula": "PbYCuS3", "space_group": "Pnma", "property": "band gap under pressure", "method": {"name": "r²SCAN, from cells of slightly less and more volume with the shape and atoms relaxed, at 0 K", "program": "dft", "known_error": "In our tests of r²SCAN on nine mostly stiff crystals without moments, the gap's dE/d ln V was on average 1.0 eV from the measured one and its dE/dP 7 meV per GPa, though a soft crystal's error per GPa can be many times that."}, "notes": ["The slopes leave out spin–orbit coupling, which can change them.", "The remaining notes are on the crystal's structure and ground state.", "r²SCAN puts Cu's and Ag's filled d levels too high, so such a compound's gap is typically 0.6 to 1.1 eV too narrow, and can close.", "With spin–orbit coupling a gap in r²SCAN is usually too narrow, so it needn't be nearer the real one than the gap without."], "values": {"gap_slope_with_pressure_meV_per_GPa": -20.7, "gap_slope_with_log_volume_eV": 1.24, "least_direct_gap_slope_with_log_volume_eV": 1.19, "hydrostatic_bulk_modulus_GPa": 59.7}, "structure": {"cell": {"a": 10.284, "b": 3.919, "c": 12.97}, "sites": [["Pb", "4c", 0.2187, 0.25, -0.0005], ["Y", "4c", 0.4801, 0.25, 0.2399], ["Cu", "4c", 0.2672, 0.25, 0.7213], ["S", "4c", 0.0947, 0.25, 0.6082], ["S", "4c", 0.2347, 0.25, 0.3256], ["S", "4c", 0.4532, 0.25, 0.6189]], "relaxed_in": "r²SCAN", "starting_structure": "a calculated one from the Materials Project"}, "ground_state": {"method": "r²SCAN", "program": "dft", "energy_above_hull_meV_per_atom": 0, "band_gap_eV": 1.89, "band_gap_with_spin_orbit_eV": 1.46, "magnetic_order": "none"}, "notes_on_the_results": {"notes": ["With 2% less and more volume (steps of 0.02 in ln V), and the shape and atoms relaxed, the pressure changes by +1.25 and −1.14 GPa, which is a bulk modulus of 59.7 GPa. Each 1% of volume changes a by 0.32%, b by 0.25% and c by 0.43%.", "The r²SCAN gap changes by −29 meV when squeezed and by +21 meV when stretched, so dE/d ln V is 1.24 eV and dE/dP is −20.7 meV per GPa.", "The least direct gap changes by −27 meV when squeezed and by +21 meV when stretched, so its dE/d ln V is 1.19 eV and its dE/dP is −19.9 meV per GPa."]}, "run_times": {"this_property": ["r²SCAN relaxation in a fixed cell, 6 runs (24 atoms, 84 k-points): from 10 s (2 steps) to 37 s (5 steps) on 16 vCPUs (AMD EPYC), summing to 2.3 min.", "r²SCAN single point with band energies, 3 runs (24 atoms, 20 k-points, bands at 24 k-points): 9 to 12 s each on 16 vCPUs (AMD EPYC), summing to 32 s.", "Together these used 45 vCPU-minutes."]}}